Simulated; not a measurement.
{"formula": "ScSbS3", "space_group": "P2_1/m", "property": "relaxed structure and formation energy", "method": {"name": "r²SCAN+rVV10", "program": "dft", "known_error": "On layered crystals in our tests, it missed measured formation enthalpies by 0.08 eV per atom and volumes by 1.9% on average. Its competing phases and elements may have used any of our builds. Put on one zero, their energies agreed within 0.13 meV per atom in nine of ten, but about one magnetic run in fifty ended in another state."}, "notes": ["The values with spin–orbit coupling rest on a further run, with no atom moved. All the others leave it out.", "The hull is built from a list of measured and predicted phases of these elements, in the same method. Most of those were relaxed by a learned potential and then loosely by DFT, which in a few left the potential's cell as it was.", "In our tests the cohesive energies of 22 transition metals missed by 0.4 eV per atom on average, and a compound carries its elements' errors in proportion.", "A label such as S1 counts that element's sites, in the structure's order.", "The formation energy is relative to hcp Sc (ferromagnetic in r²SCAN+rVV10, unlike the real metal; the moments lower that metal by about 40 meV per Sc atom), rhombohedral Sb and orthorhombic S₈.", "Our list of phases has no other structure of this formula, so none was compared.", "Without spin–orbit coupling, a narrow gap in r²SCAN+rVV10 of a compound of Sb, Te, Hg or Tl can be too wide as well as too narrow."], "values": {"formation_energy_eV_per_atom": -1.219, "energy_above_hull_meV_per_atom": 48, "cohesive_energy_eV_per_atom": 4.47, "band_gap_eV": 0.89, "gap_is_direct": false, "least_direct_gap_eV": 1.2, "density_g_per_cm3": 3.76, "volume_Å3_per_atom": 23.25, "magnetic_order": "none", "formation_energy_with_spin_orbit_eV_per_atom": -1.214, "band_gap_with_spin_orbit_eV": 0.87, "least_direct_gap_with_spin_orbit_eV": 1.19, "dimensions_of_bonding": 2, "is_polar": false, "nearest_neighbours_Å": {"Sb–S": 2.5, "Sc–S": 2.57}, "neighbours": {"Sc": "6 S at 2.57 to 2.69 Å [ScS₆ octahedron, angles 84 to 95°]", "Sb": "6 S (3 at 2.50 to 2.56 and 3 at 3.01 to 3.04 Å)", "S1": "1 Sb at 2.50 Å and 2 Sc at 2.58 Å", "S2": "2 Sb at 2.56 Å and 1 Sc at 2.69 Å", "S3": "3 Sc (1 at 2.57 and 2 at 2.61 Å) and 3 Sb (1 at 3.01 and 2 at 3.04 Å)"}, "shortest_distances_of_other_pairs_Å": {"Sc–Sc": 3.74, "Sb–Sb": 3.74, "Sc–Sb": 3.82}, "lowest_mixture_of_other_formulas": [{"formula": "Sb2S3", "space_group": "Pnma", "share_of_atoms": 0.5, "formation_energy_eV_per_atom": -0.319, "structure_is_from": "the Materials Project"}, {"formula": "Sc2S3", "space_group": "Fddd", "share_of_atoms": 0.5, "formation_energy_eV_per_atom": -2.215, "structure_is_from": "the Materials Project"}], "energy_above_that_mixture_meV_per_atom": 48}, "structure": {"cell": {"a": 6.814, "b": 3.745, "c": 9.112, "beta": 90.61}, "sites": [["Sc", "2e", 0.068, 0.25, 0.1784], ["Sb", "2e", 0.4193, 0.25, 0.8013], ["S", "2e", 0.0942, 0.25, 0.6704], ["S", "2e", 0.4033, 0.25, 0.3361], ["S", "2e", 0.7871, 0.25, 0.9872]], "relaxed_in": "r²SCAN+rVV10", "before_relaxation": {"source": "a calculated one from the Alexandria database", "space_group": "P2_1/m", "cell": {"a": 6.83, "b": 3.779, "c": 9.856, "beta": 90.42}, "sites": [["Sc", "2e", 0.0687, 0.25, 0.1652], ["Sb", "2e", 0.4193, 0.25, 0.8145], ["S", "2e", 0.0899, 0.25, 0.6943], ["S", "2e", 0.401, 0.25, 0.3137], ["S", "2e", 0.7838, 0.25, 0.9898]]}}, "notes_on_the_results": {"notes": ["DFT reaches this structure both by itself and after a learned potential has taken the relaxation's first steps. No distortion of lower symmetry was looked for, except any that an order of spins or orbitals brings, so the crystal may be unstable against one.", "Through its 6 S, Sc shares edges with 4 Sc and 5 Sb, and corners with 3 Sb. Through its 6 S, Sb shares edges with 5 Sc and 4 Sb, and corners with 3 Sc.", "The strongest bonds, judged by their lengths, form layers, and the shortest contact between those is S–S at 3.72 Å.", "No moments survive from a start with parallel spins.", "The band gap is indirect, from the zone-boundary point k = (0.5, 0, 0) to Γ. The least direct gap lies at the zone-boundary point k = (0.5, 0, 0). Here k is in the reciprocal axes of the conventional cell."]}, "run_times": {"relaxation_and_ground_state": ["The learned potential PET-MAD, first guess at the structure, which DFT may not use (10 atoms): 11 s on 4 vCPUs (AMD EPYC).", "r²SCAN+rVV10 single point, 3 runs (10 atoms): from 8 s (60 k-points) to 11 s (36 k-points, spin-polarised) on 4 vCPUs (AMD EPYC), summing to 30 s.", "r²SCAN+rVV10 relaxation, 2 runs (10 atoms): 9 s (36 k-points, 8 steps) and 9 s (168 k-points, 4 steps) on 16 vCPUs (AMD EPYC).", "r²SCAN+rVV10 relaxation, 2 runs (10 atoms): 11 s (24 k-points, 6 steps) and 12 s (30 k-points, 5 steps) on 4 vCPUs.", "r²SCAN+rVV10 single point with band energies (10 atoms, 108 k-points, bands at 158 k-points): 12 s on 16 vCPUs (AMD EPYC).", "r²SCAN+rVV10 single point with band energies (10 atoms, 108 k-points, bands at 10 k-points): 10 s on 4 vCPUs (AMD EPYC).", "r²SCAN+rVV10+SOC single point with band energies (10 atoms, 60 k-points, bands at 12 k-points): 9 s on 16 vCPUs (AMD EPYC).", "Together these used 15 vCPU-minutes."]}}